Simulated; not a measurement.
{"formula": "CsK2LiBr4", "space_group": "Cmcm", "property": "relaxed structure and formation energy", "method": {"name": "r²SCAN+rVV10", "program": "dft"}, "notes": ["A learned potential took the relaxation's first steps, and DFT finished it. No distortion of lower symmetry was looked for, except any that an order of spins or orbitals brings, so the crystal may be unstable against one.", "The hull is built from a list of measured and predicted phases of these elements, in the same method. Most of those were relaxed by a learned potential and then loosely by DFT, which in a few left the potential's cell as it was.", "A label such as Br1 counts that element's sites, in the structure's order.", "The formation energy is relative to bcc Cs, bcc K, bcc Li and solid Br₂.", "Our list of phases has no other structure of this formula, so none was compared.", "The gap of a halide in r²SCAN+rVV10 is typically 25 to 35% too narrow, by our tests."], "structure": {"cell": {"a": 4.541, "b": 15.646, "c": 15.768}, "sites": [["Cs", "4c", 0, 0.1025, 0.25], ["K", "8f", 0, 0.3664, 0.0495], ["Li", "4c", 0, 0.8327, 0.25], ["Br", "4a", 0, 0, 0], ["Br", "4c", 0, 0.4178, 0.25], ["Br", "8f", 0, 0.2638, 0.6252]], "relaxed_in": "r²SCAN+rVV10", "before_relaxation": {"source": "a calculated one from the Alexandria database", "space_group": "Cmcm", "cell": {"a": 4.643, "b": 15.91, "c": 16.318}, "sites": [["Cs", "4c", 0, 0.1043, 0.25], ["K", "8f", 0, 0.3647, 0.0503], ["Li", "4c", 0, 0.83, 0.25], ["Br", "4a", 0, 0, 0], ["Br", "4c", 0, 0.4162, 0.25], ["Br", "8f", 0, 0.2644, 0.6261]]}}, "values": {"formation_energy_eV_per_atom": -1.924, "energy_above_hull_meV_per_atom": 15, "cohesive_energy_eV_per_atom": 3.2, "band_gap_eV": 4.96, "gap_is_direct": true, "least_direct_gap_eV": 4.96, "density_g_per_cm3": 3.19, "volume_Å3_per_atom": 35.01, "magnetic_order": "none", "dimensions_of_bonding": 3, "is_polar": false, "nearest_neighbours_Å": {"Li–Br": 2.48, "K–Br": 3.18, "Cs–Br": 3.66}, "neighbours": {"Cs": "8 Br (4 at 3.66, 2 at 3.67 and 2 at 4.26 Å) and 3 Li (1 at 4.22 and 2 at 4.26 Å) [1 more Br at 4.93 Å]", "K": "6 Br at 3.18 to 3.28 Å [KBr₆ octahedron, angles 78 to 97°]", "Li": "4 Br (2 at 2.48 and 2 at 2.63 Å) [LiBr₄ tetrahedron, angles 105 to 119°]", "Br1": "4 K at 3.18 Å and 2 Cs at 4.26 Å", "Br2": "2 Li at 2.63 Å (119° apart), 2 K at 3.26 Å and 2 Cs at 3.67 Å", "Br3": "1 Li at 2.48 Å, 3 K (1 at 3.19 and 2 at 3.28 Å) and 2 Cs at 3.66 Å"}, "shortest_distances_of_other_pairs_Å": {"K–Li": 3.93}, "lowest_mixture_of_other_formulas": [{"formula": "KBr", "space_group": "Fm-3m", "share_of_atoms": 0.5, "formation_energy_eV_per_atom": -1.979, "structure_is_from": "the Materials Project"}, {"formula": "Cs3Li2Br5", "space_group": "Imm2", "share_of_atoms": 0.417, "formation_energy_eV_per_atom": -1.931, "structure_is_from": "the Materials Project"}, {"formula": "LiBr", "space_group": "Fm-3m", "share_of_atoms": 0.083, "formation_energy_eV_per_atom": -1.736, "structure_is_from": "the Materials Project"}], "energy_above_that_mixture_meV_per_atom": 15}, "notes_on_the_results": {"notes": ["Through its 4 Br, Li shares corners with 2 Li (Li–Br–Li 119°). That count leaves out Cs and K.", "No moments survive from a start with parallel spins.", "The band gap is direct, at Γ."], "on_the_method": {"known_error": "On compounds with a large volume per atom in our tests, it missed measured formation enthalpies by 0.06 eV per atom and volumes by 1.7% on average. Its competing phases and elements may have used any of our builds. Put on one zero, their energies agreed within 0.13 meV per atom in nine of ten, but about one magnetic run in fifty ended in another state."}}, "run_times": {"relaxation_and_ground_state": ["The learned potential PET-MAD, first guess at the structure, which DFT may not use (16 atoms): 13 s on 4 vCPUs (AMD EPYC).", "r²SCAN+rVV10 single point (16 atoms, 20 k-points, spin-polarised): 22 s on 4 vCPUs (Intel Xeon).", "r²SCAN+rVV10 relaxation, 2 runs (16 atoms): 9 s (80 k-points, 2 steps) and 12 s (20 k-points, 5 steps) on 16 vCPUs (AMD EPYC).", "r²SCAN+rVV10 single point with band energies (16 atoms, 20 k-points, bands at 28 k-points): 8 s on 16 vCPUs (AMD EPYC).", "r²SCAN+rVV10 single point with band energies (16 atoms, 20 k-points, bands at 4 k-points): 12 s on 4 vCPUs (Intel Xeon).", "Together these used 11 vCPU-minutes."]}}